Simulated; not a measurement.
{"formula": "CaAg10Al2", "space_group": "Fmmm", "property": "electric field gradients and quadrupole couplings", "method": {"name": "r²SCAN", "program": "dft", "known_error": "In our tests on 74 crystals, 83 quadrupole couplings of various elements lay typically 10% from the measured ones, and within 25% four times in five, though small ones can be far off."}, "notes": ["The gradients are for atoms at rest. Vzz is the tensor's principal value of largest size. A coupling is the size of eQVzz/h, for the isotope's tabulated quadrupole moment Q (Stone, IAEA, INDC(NDS)-0833, 2021). A site's number counts its element's sites in the structure's order."], "caution": "Some of these results are doubtful; see the notes after them.", "values": {"sites": {"Ca": {"Vzz_1e21_V_per_m2": -0.3, "asymmetry": 0.89, "isotope": "43Ca", "quadrupole_coupling_size_MHz": 0.296, "highest_NQR_line_MHz": 0.058}, "Ag1": {"Vzz_1e21_V_per_m2": -6.43, "asymmetry": 0.95}, "Ag2": {"Vzz_1e21_V_per_m2": -5.86, "asymmetry": 0.02}, "Ag3": {"Vzz_1e21_V_per_m2": 3.11, "asymmetry": 0.91}, "Al": {"Vzz_1e21_V_per_m2": -0.85, "asymmetry": 0.25, "Vzz_axis": "at 32° to its shortest bond (to Ag)", "isotope": "27Al", "quadrupole_coupling_size_MHz": 3.03, "highest_NQR_line_MHz": 0.898}}}, "structure": {"cell": {"a": 5.391, "b": 13.176, "c": 13.461}, "sites": [["Ca", "4a", 0, 0, 0], ["Ag", "8e", 0.25, 0.25, 0], ["Ag", "16m", 0, 0.107, 0.3875], ["Ag", "16m", 0, 0.1711, 0.1772], ["Al", "8d", 0.25, 0, 0.25]], "relaxed_in": "r²SCAN", "starting_structure": "a calculated one from the Alexandria database"}, "ground_state": {"method": "r²SCAN", "program": "dft", "energy_above_hull_meV_per_atom": 21, "magnetic_order": "none"}, "notes_on_the_results": {"notes": ["By Löwdin's projections, Al's p orbital along the axis of Vzz holds 0.92 electrons, and the two across it 0.93 each on average. These counts move charge from anions to cations, so they compare only between sites with like neighbours, and to about 0.03 electron. In our tests an imbalance of under 0.2 electron followed the gradient poorly.", "At Ca, Ag1, Ag2 and Ag3, a coarser mesh of k-points may change the gradient by up to a quarter, or by 0.04 × 10²¹ V/m² where it is small.", "Where the asymmetry is near 1, Vzz's sign and axis say little."]}, "run_times": {"this_property": ["r²SCAN single point with electric field gradients, 2 runs (13 atoms): 16 s (384 k-points) and 21 s (864 k-points) on 16 vCPUs (AMD EPYC).", "r²SCAN single point (13 atoms, 384 k-points): 18 s on 16 vCPUs (AMD EPYC).", "Together these used 15 vCPU-minutes."]}}